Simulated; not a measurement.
{"formula": "BiIn2SbO8", "space_group": "Cmmm", "property": "dielectric response", "method": {"name": "r²SCAN perturbation theory, at 0 K", "program": "dft", "known_error": "In our tests of r²SCAN on salts of Pb or Bi, without spin–orbit coupling, the static permittivity was typically 17% from the measured one and up to 68% (12 crystals), and no electronic permittivity under 10 was compared with a measurement."}, "notes": ["The indices and the reflectance, at normal incidence, hold well below the gap and above the vibrations, and the polarisability is by Clausius and Mossotti's relation. A single permittivity is a mean over directions, and the single index and the reflectance follow from the mean electronic permittivity. The principal indices are listed lowest first, and the birefringence is their spread.", "Tensors have x along a and y in the plane of a and b, and a Born tensor is that of the atom at its site's listed position, with a row for each direction of the field. An element's sites are numbered in the structure's order.", "The listed frequencies are harmonic, at Γ and transverse, with each degenerate set given once. Stability away from Γ wasn't calculated.", "The remaining notes are on the crystal's structure and ground state.", "The gap of an oxide of Zn, Cd, In or tetravalent Sn in r²SCAN is often half the real one."], "caution": "Some of these results are doubtful; see the notes after them.", "values": {"static_permittivity": 13.4, "electronic_permittivity": 5.13, "ionic_permittivity": 8.24, "refractive_index": 2.27, "principal_refractive_indices": [2.149, 2.301, 2.341], "birefringence": 0.192, "reflectance_below_the_gap": 0.15, "electronic_polarisability_Å3_per_formula_unit": 21.3, "static_permittivity_tensor": [[13.1, 0, 0], [0, 14.6, 0], [0, 0, 12.5]], "electronic_permittivity_tensor": [[5.48, 0, 0], [0, 4.62, 0], [0, 0, 5.3]], "born_charges_e": [{"site": "Bi", "mean": 4.66, "tensor": [[4.81, 0, 0], [0, 3.52, 0], [0, 0, 5.64]]}, {"site": "In", "mean": 3.69, "tensor": [[3.68, 0, 0], [0, 3.91, 0], [0, 0, 3.47]]}, {"site": "Sb", "mean": 4.77, "tensor": [[5.01, 0, 0], [0, 3.12, 0], [0, 0, 6.18]]}, {"site": "O1", "mean": -2.08, "tensor": [[-3.07, 0, 0], [0, -1.2, 0], [0, 0, -1.97]]}, {"site": "O2", "mean": -2.14, "tensor": [[-3.05, 0, 0], [0, -1.25, 0], [0, 0, -2.12]]}, {"site": "O3", "mean": -2.09, "tensor": [[-1.24, 0, 0], [0, -2.39, 0], [0, 0.13, -2.64]]}], "infrared_active_frequencies_cm-1": [105, 127, 172, 174, 202, 206, 246, 270, 311, 411, 481, 515, 543, 562, 579, 634, 639], "permittivity_that_each_adds": [0.38, 0.21, 0.02, 1.89, 1.48, 0.33, 0.2, 0.05, 0.37, 2.12, 0.08, 0.0, 0.43, 0.0, 0.26, 0.01, 0.4], "other_optical_frequencies_cm-1": [88, 108, 140, 227, 249, 258, 264, 347, 427, 432, 514, 527, 559, 599, 675, 735], "highest_polar_longitudinal_frequency_cm-1": 738}, "structure": {"cell": {"a": 6.72, "b": 6.997, "c": 6.54}, "sites": [["Bi", "2a", 0, 0, 0], ["In", "4l", 0, 0.5, 0.2563], ["Sb", "2d", 0, 0, 0.5], ["O", "4g", 0.3039, 0, 0], ["O", "4h", 0.2911, 0, 0.5], ["O", "8n", 0, 0.1865, 0.2625]], "relaxed_in": "r²SCAN", "starting_structure": "a calculated one from the Alexandria database"}, "ground_state": {"method": "r²SCAN", "program": "dft", "energy_above_hull_meV_per_atom": 31, "magnetic_order": "none"}, "notes_on_the_results": {"notes": ["The k-mesh may be coarse for the vibrations. It wasn't refined further, since a small error in their forces would change the static permittivity by under 4%.", "The least direct gap is only 0.31 eV in r²SCAN, whose gaps are usually too narrow, and spin–orbit coupling is left out, so the electronic permittivity and the figures that follow from it may be far off.", "Of the 8.24 that the ions add to the mean permittivity, 2.12 comes from the vibration at 411 cm⁻¹ (kinetic energy 79% O and 11% Sb), 1.89 from that at 174 cm⁻¹ (70% O and 26% In) and 1.48 from that at 202 cm⁻¹ (48% In and 45% O). The lowest vibration that adds 0.1 or more is at 105 cm⁻¹ (55% Bi and 35% Sb), and adds 0.38. The polar vibrations' mean frequency, weighted by what each adds and taken over inverse squares, is 215 cm⁻¹.", "The lowest optical vibration's kinetic energy is 100% O, and the highest one's 100% O.", "The structure's symmetry forbids piezoelectricity."]}, "run_times": {"this_property": ["r²SCAN DFPT Γ-point phonons, permittivity and Born charges with their ground state (12 atoms, 256 k-points, further k-points of its own for the field's response): 82 s on 16 vCPUs (AMD EPYC)."]}}